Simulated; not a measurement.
{"formula": "RbTl2UBr8", "space_group": "P2/m", "property": "effective masses", "method": {"name": "r²SCAN+rVV10 without spin–orbit coupling or phonons, as the bare bands' conductivity masses, averaged over each edge's carriers at 300 K", "program": "The DFT code and BoltzTraP2 26.3.1"}, "notes": ["A carrier's mass is the harmonic mean over directions.", "The distance to the next band is the least at one k-point, among the states within 0.1 eV of the edge.", "The moments are held in their order, which a real crystal may have lost at 300 K. Another order, even of nearly the same energy, can halve or double a heavy mass.", "Values are capped at 50 mₑ. A heavier mass is only rough, and the interpolation's noise can make it far too light.", "In reality an actinide's 5f bands are much changed by spin–orbit coupling and by correlation, which are left out, so the figures for any edge that is made of them are only a rough guide.", "The remaining notes are on the crystal's structure and ground state.", "A partly filled 5f shell has several states in r²SCAN, and a calculation can end in one that is up to 0.1 eV per atom above the lowest, with another gap and another ranking of the magnetic orders.", "The ground state's moments on uranium are the spins alone, without the orbital moments that spin–orbit coupling brings. The real moments on uranium, and their order, may be quite different, or they may vanish.", "r²SCAN puts the filled 5f levels of uranium too high and the empty ones too low, so the real gap may be much wider than r²SCAN's, as it was by 1.5 to 2 eV in our tests of three dioxides.", "r²SCAN+rVV10 can choose the wrong magnetic order, or give one to a crystal that really has none."], "caution": "Some of these results are doubtful; see the notes after them.", "structure": {"cell": {"a": 6.235, "b": 9.988, "c": 7.734, "beta": 111.32}, "sites": [["Rb", "1a", 0, 0, 0], ["Tl", "2l", 0.5, 0.2235, 0.5], ["U", "1b", 0, 0.5, 0], ["Br", "2m", 0.5846, 0, 0.2664], ["Br", "2n", 0.4427, 0.5, 0.2181], ["Br", "4o", 0.0577, 0.3045, 0.7775]], "relaxed_in": "r²SCAN+rVV10", "starting_structure": "a calculated one from the Alexandria database"}, "values": {"electron_mass_mₑ": "over 50", "electron_masses_by_direction_mₑ": {"along a": 46, "along b": "over 50", "normal to the ab plane": "over 50"}, "electron_density_of_states_mass_mₑ": 14, "effective_density_of_conduction_states_at_300_K_per_cm3": 1.3e+21, "distance_to_the_next_conduction_band_of_its_spin_eV": 0.0, "hole_mass_mₑ": 5.5, "hole_masses_by_direction_mₑ": {"normal to the ab plane": 4.1, "along b": 5.6, "along a": 8.6}, "hole_density_of_states_mass_mₑ": 7.8, "effective_density_of_valence_states_at_300_K_per_cm3": 5.5e+20, "distance_to_the_next_valence_band_of_its_spin_eV": 0.0}, "ground_state": {"method": "r²SCAN+rVV10", "program": "dft", "energy_above_hull_meV_per_atom": 67, "magnetic_order": "antiferromagnetic", "kind_of_order_is_decided_in_this_method": false}, "notes_on_the_results": {"notes": ["Electrons: 46.0 mₑ along a, 71 along b and 8400 normal to the ab plane, with a harmonic mean of 83. Their density-of-states mass, with all bands and valleys, is 13.6 mₑ. At the edge's own wavevector, the next band of its spin lies 0.04 eV higher. Among the states within 0.1 eV of the edge, that vertical distance falls to zero.", "The gap of these bands, 0.92 eV, is well under HSE06's, 1.58, so their edges may be other states than the real ones, or have other shapes.", "The magnetic cell is twice as large as the crystal's primitive cell. That folds the bands, so the next band can be the same one, brought from another wavevector.", "The remaining notes are on the crystal's structure and ground state.", "The crystal's relaxation moved far from the starting structure.", "The crystal's strongest bonds, judged by their lengths, formed layers before its relaxation, and now form a three-dimensional network.", "The magnetic order is undecided, since the lowest states are too close to rank with confidence.", "The gap depends on the order: in r²SCAN+rVV10 and on the same k-points, another state, with a net moment of 1.0 μB per formula unit, has a gap that is 0.05 eV narrower."], "on_the_method": {"known_error": "We have no test on magnets or on bands as narrow as its electrons' and holes', whose masses depend strongly on the functional, and whose real carriers often hop as small polarons."}}, "run_times": {"this_property": ["r²SCAN+rVV10 single point with band energies, 7 runs (24 atoms, 48 k-points, spin-polarised): from 40 s (bands at 1 k-point) to 5.8 min (bands at 320 k-points) on 16 vCPUs (Intel Xeon), summing to 18 min.", "BoltzTraP2, band interpolation and Boltzmann transport (24 atoms, 26 bands, 435 irreducible k-points): 11 s on 4 vCPUs (AMD EPYC).", "Together these used 4.9 vCPU-hours."]}}